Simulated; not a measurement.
{"series": "X–H → H in one of that atom's back bonds (X is the site's own atom), at the dangling bond that H109 leaves in a stack of SiO₂ on Si(001) (model 3), and in stacks of the same bonding, by the channel's share of Ge", "what_changes": "the channel's share of Ge", "about": "These values are gathered from the members' own records, and the series may have further members that aren't given here. A pair of members is compared in the methods that have both. The methods disagree on it if two put it in opposite orders, each by more than any stated margin, and it's otherwise too close to tell if one is within that margin. Signs are counted likewise. A percentage is null where the mean size is within the margin. Agreement between methods doesn't show that they're right.", "quantities": [{"quantity": "the barrier from the start, in eV", "methods_and_checks": [{"for": ["0%: a dangling bond on Si, backed by three Si (a model of the Pb1 centre), with Si"], "about": "Plane-wave PAW DFT, with waves that fade out about a cutoff of 510 eV and end at 561, the one k-point (¼, ¼, ¼) and 0.01 eV of Gaussian smearing. A learned potential proposed each route, and r²SCAN and HSE06 each relaxed its ends and its elastic band, unless a member's note says otherwise. The other hybrids are single points on HSE06's path, and the other functionals on r²SCAN's. Each member has its own lowest route, so the partner atoms can differ, as well as what the series changes. A route has a start and an end. Each is this route's own local minimum, with the reactants or the products side by side, and their lowest form can lie well under it. Against 10 measured activation energies of H₂'s reaction with dangling bonds and of the H's loss, with zero-point terms, HSE06 was 0.35 eV off on average (16% of their size). That missed our marks, but beat predicting no change between like cases. The others' mean misses were: HISS 0.36 eV (17%), r²SCAN 0.39 eV (18%). At the Si and Ge of a channel, its barriers counted from H₂ in the gas were on average 0.33 eV too low (21%), and its energies to free an H atom 0.48 eV too high (18%). Some of the measured barriers count from H₂ dissolved in the oxide, which could move that first error by 0.1 eV (6%) either way. Those are all in Si, SiGe, SiC or SiO₂, and no other material's, passivant's or step's energy was checked. On SiO₂ on Si(001) (model 3): The disorder of so small a cell leaves a built-in field of about 0.5 V/nm in the film, in HSE06, which shifts its levels with depth."}, {"for": ["25%: a dangling bond on Si, backed by two Si and one Ge (a model of the Pb1 centre), with Si₀.₇₅Ge₀.₂₅"], "about": "Plane-wave PAW DFT, with waves that fade out about a cutoff of 510 eV and end at 561, the one k-point (¼, ¼, ¼) and 0.01 eV of Gaussian smearing. A learned potential proposed each route, and r²SCAN and HSE06 each relaxed its ends and its elastic band, unless a member's note says otherwise. The other hybrids are single points on HSE06's path, and the other functionals on r²SCAN's. Each member has its own lowest route, so the partner atoms can differ, as well as what the series changes. A route has a start and an end. Each is this route's own local minimum, with the reactants or the products side by side, and their lowest form can lie well under it. Against 10 measured activation energies of H₂'s reaction with dangling bonds and of the H's loss, with zero-point terms, HSE06 was 0.35 eV off on average (16% of their size). That missed our marks, but beat predicting no change between like cases. The others' mean misses were: HISS 0.36 eV (17%), r²SCAN 0.39 eV (18%). At the Si and Ge of a channel, its barriers counted from H₂ in the gas were on average 0.33 eV too low (21%), and its energies to free an H atom 0.48 eV too high (18%). Some of the measured barriers count from H₂ dissolved in the oxide, which could move that first error by 0.1 eV (6%) either way. Those are all in Si, SiGe, SiC or SiO₂, and no other material's, passivant's or step's energy was checked. On SiO₂ on strained Si₀.₇₅Ge₀.₂₅(001): The disorder of so small a cell leaves a built-in field of about 0.5 V/nm in the film, in HSE06, which shifts its levels with depth. The alloy's order has two planes of pure Si and two of half Ge in turn, which a trend with depth will follow. The three planes beside interface 2 have no Ge."}, {"for": ["50%: a dangling bond on Si, backed by two Si and one Ge (a model of the Pb1 centre), with Si₀.₅Ge₀.₅"], "about": "Plane-wave PAW DFT, with waves that fade out about a cutoff of 510 eV and end at 561, the one k-point (¼, ¼, ¼) and 0.01 eV of Gaussian smearing. A learned potential proposed each route, and r²SCAN and HSE06 each relaxed its ends and its elastic band, unless a member's note says otherwise. The other hybrids are single points on HSE06's path, and the other functionals on r²SCAN's. Each member has its own lowest route, so the partner atoms can differ, as well as what the series changes. A route has a start and an end. Each is this route's own local minimum, with the reactants or the products side by side, and their lowest form can lie well under it. Against 10 measured activation energies of H₂'s reaction with dangling bonds and of the H's loss, with zero-point terms, HSE06 was 0.35 eV off on average (16% of their size). That missed our marks, but beat predicting no change between like cases. The others' mean misses were: HISS 0.36 eV (17%), r²SCAN 0.39 eV (18%). At the Si and Ge of a channel, its barriers counted from H₂ in the gas were on average 0.33 eV too low (21%), and its energies to free an H atom 0.48 eV too high (18%). Some of the measured barriers count from H₂ dissolved in the oxide, which could move that first error by 0.1 eV (6%) either way. Those are all in Si, SiGe, SiC or SiO₂, and no other material's, passivant's or step's energy was checked. On SiO₂ on strained Si₀.₅Ge₀.₅(001): The disorder of so small a cell leaves a built-in field of about 0.5 V/nm in the film, in HSE06, which shifts its levels with depth."}], "members": [{"member": "0%: a dangling bond on Si, backed by three Si (a model of the Pb1 centre), with Si", "HSE06": 1.94, "HISS": 2.1, "r²SCAN": 1.91, "RPBE": 1.8}, {"member": "25%: a dangling bond on Si, backed by two Si and one Ge (a model of the Pb1 centre), with Si₀.₇₅Ge₀.₂₅", "HSE06": 1.95, "HISS": 2.12, "r²SCAN": 1.92, "RPBE": 1.8}, {"member": "50%: a dangling bond on Si, backed by two Si and one Ge (a model of the Pb1 centre), with Si₀.₅Ge₀.₅", "note": "In HSE06 and r²SCAN the end lies under 0.03 eV below the top, and so is hardly a minimum.", "HSE06": 1.92, "HISS": 2.09, "r²SCAN": 1.88, "RPBE": 1.77}], "agreement": {"margin": 0.05, "all methods": {"on_each_member's_sign": {"agree": 3, "disagree": 0}, "on_each_pair's_order": {"agree": 0, "disagree": 0, "too_close_to_tell": 3}}, "HISS against HSE06": {"on_each_member's_sign": {"agree": 3, "disagree": 0}, "on_each_pair's_order": {"agree": 0, "disagree": 0, "too_close_to_tell": 3}, "mean_difference": 0.167, "mean_absolute_difference_as_percent_of_the_mean_size": 8.6, "mean_absolute_difference_in_changes_between_members_as_percent_of_their_mean_size": null}, "r²SCAN against HSE06": {"on_each_member's_sign": {"agree": 3, "disagree": 0}, "on_each_pair's_order": {"agree": 0, "disagree": 0, "too_close_to_tell": 3}, "mean_difference": -0.0333, "mean_absolute_difference_as_percent_of_the_mean_size": 1.7, "mean_absolute_difference_in_changes_between_members_as_percent_of_their_mean_size": null}, "RPBE against HSE06": {"on_each_member's_sign": {"agree": 3, "disagree": 0}, "on_each_pair's_order": {"agree": 0, "disagree": 0, "too_close_to_tell": 3}, "mean_difference": -0.147, "mean_absolute_difference_as_percent_of_the_mean_size": 7.6, "mean_absolute_difference_in_changes_between_members_as_percent_of_their_mean_size": null}}}, {"quantity": "the reverse barrier, in eV", "methods_and_checks": [{"for": ["0%: a dangling bond on Si, backed by three Si (a model of the Pb1 centre), with Si"], "about": "Plane-wave PAW DFT, with waves that fade out about a cutoff of 510 eV and end at 561, the one k-point (¼, ¼, ¼) and 0.01 eV of Gaussian smearing. A learned potential proposed each route, and r²SCAN and HSE06 each relaxed its ends and its elastic band, unless a member's note says otherwise. The other hybrids are single points on HSE06's path, and the other functionals on r²SCAN's. Each member has its own lowest route, so the partner atoms can differ, as well as what the series changes. A route has a start and an end. Each is this route's own local minimum, with the reactants or the products side by side, and their lowest form can lie well under it. Against 10 measured activation energies of H₂'s reaction with dangling bonds and of the H's loss, with zero-point terms, HSE06 was 0.35 eV off on average (16% of their size). That missed our marks, but beat predicting no change between like cases. The others' mean misses were: HISS 0.36 eV (17%), r²SCAN 0.39 eV (18%). At the Si and Ge of a channel, its barriers counted from H₂ in the gas were on average 0.33 eV too low (21%), and its energies to free an H atom 0.48 eV too high (18%). Some of the measured barriers count from H₂ dissolved in the oxide, which could move that first error by 0.1 eV (6%) either way. Those are all in Si, SiGe, SiC or SiO₂, and no other material's, passivant's or step's energy was checked. On SiO₂ on Si(001) (model 3): The disorder of so small a cell leaves a built-in field of about 0.5 V/nm in the film, in HSE06, which shifts its levels with depth."}, {"for": ["25%: a dangling bond on Si, backed by two Si and one Ge (a model of the Pb1 centre), with Si₀.₇₅Ge₀.₂₅"], "about": "Plane-wave PAW DFT, with waves that fade out about a cutoff of 510 eV and end at 561, the one k-point (¼, ¼, ¼) and 0.01 eV of Gaussian smearing. A learned potential proposed each route, and r²SCAN and HSE06 each relaxed its ends and its elastic band, unless a member's note says otherwise. The other hybrids are single points on HSE06's path, and the other functionals on r²SCAN's. Each member has its own lowest route, so the partner atoms can differ, as well as what the series changes. A route has a start and an end. Each is this route's own local minimum, with the reactants or the products side by side, and their lowest form can lie well under it. Against 10 measured activation energies of H₂'s reaction with dangling bonds and of the H's loss, with zero-point terms, HSE06 was 0.35 eV off on average (16% of their size). That missed our marks, but beat predicting no change between like cases. The others' mean misses were: HISS 0.36 eV (17%), r²SCAN 0.39 eV (18%). At the Si and Ge of a channel, its barriers counted from H₂ in the gas were on average 0.33 eV too low (21%), and its energies to free an H atom 0.48 eV too high (18%). Some of the measured barriers count from H₂ dissolved in the oxide, which could move that first error by 0.1 eV (6%) either way. Those are all in Si, SiGe, SiC or SiO₂, and no other material's, passivant's or step's energy was checked. On SiO₂ on strained Si₀.₇₅Ge₀.₂₅(001): The disorder of so small a cell leaves a built-in field of about 0.5 V/nm in the film, in HSE06, which shifts its levels with depth. The alloy's order has two planes of pure Si and two of half Ge in turn, which a trend with depth will follow. The three planes beside interface 2 have no Ge."}, {"for": ["50%: a dangling bond on Si, backed by two Si and one Ge (a model of the Pb1 centre), with Si₀.₅Ge₀.₅"], "about": "Plane-wave PAW DFT, with waves that fade out about a cutoff of 510 eV and end at 561, the one k-point (¼, ¼, ¼) and 0.01 eV of Gaussian smearing. A learned potential proposed each route, and r²SCAN and HSE06 each relaxed its ends and its elastic band, unless a member's note says otherwise. The other hybrids are single points on HSE06's path, and the other functionals on r²SCAN's. Each member has its own lowest route, so the partner atoms can differ, as well as what the series changes. A route has a start and an end. Each is this route's own local minimum, with the reactants or the products side by side, and their lowest form can lie well under it. Against 10 measured activation energies of H₂'s reaction with dangling bonds and of the H's loss, with zero-point terms, HSE06 was 0.35 eV off on average (16% of their size). That missed our marks, but beat predicting no change between like cases. The others' mean misses were: HISS 0.36 eV (17%), r²SCAN 0.39 eV (18%). At the Si and Ge of a channel, its barriers counted from H₂ in the gas were on average 0.33 eV too low (21%), and its energies to free an H atom 0.48 eV too high (18%). Some of the measured barriers count from H₂ dissolved in the oxide, which could move that first error by 0.1 eV (6%) either way. Those are all in Si, SiGe, SiC or SiO₂, and no other material's, passivant's or step's energy was checked. On SiO₂ on strained Si₀.₅Ge₀.₅(001): The disorder of so small a cell leaves a built-in field of about 0.5 V/nm in the film, in HSE06, which shifts its levels with depth."}], "members": [{"member": "0%: a dangling bond on Si, backed by three Si (a model of the Pb1 centre), with Si", "HSE06": 0.05, "HISS": 0.1, "r²SCAN": 0.04, "RPBE": 0.03}, {"member": "25%: a dangling bond on Si, backed by two Si and one Ge (a model of the Pb1 centre), with Si₀.₇₅Ge₀.₂₅", "HSE06": 0.06, "HISS": 0.12, "r²SCAN": 0.05, "RPBE": 0.03}, {"member": "50%: a dangling bond on Si, backed by two Si and one Ge (a model of the Pb1 centre), with Si₀.₅Ge₀.₅", "note": "In HSE06 and r²SCAN the end lies under 0.03 eV below the top, and so is hardly a minimum.", "HSE06": 0.03, "HISS": 0.08, "r²SCAN": 0.02, "RPBE": 0.01}], "agreement": {"margin": 0.05, "all methods": {"on_each_member's_sign": {"agree": 0, "disagree": 0, "too_close_to_tell": 3}, "on_each_pair's_order": {"agree": 0, "disagree": 0, "too_close_to_tell": 3}}, "HISS against HSE06": {"on_each_member's_sign": {"agree": 1, "disagree": 0, "too_close_to_tell": 2}, "on_each_pair's_order": {"agree": 0, "disagree": 0, "too_close_to_tell": 3}, "mean_difference": 0.0533, "mean_absolute_difference_as_percent_of_the_mean_size": null, "mean_absolute_difference_in_changes_between_members_as_percent_of_their_mean_size": null}, "r²SCAN against HSE06": {"on_each_member's_sign": {"agree": 0, "disagree": 0, "too_close_to_tell": 3}, "on_each_pair's_order": {"agree": 0, "disagree": 0, "too_close_to_tell": 3}, "mean_difference": -0.01, "mean_absolute_difference_as_percent_of_the_mean_size": null, "mean_absolute_difference_in_changes_between_members_as_percent_of_their_mean_size": null}, "RPBE against HSE06": {"on_each_member's_sign": {"agree": 0, "disagree": 0, "too_close_to_tell": 3}, "on_each_pair's_order": {"agree": 0, "disagree": 0, "too_close_to_tell": 3}, "mean_difference": -0.0233, "mean_absolute_difference_as_percent_of_the_mean_size": null, "mean_absolute_difference_in_changes_between_members_as_percent_of_their_mean_size": null}}}, {"quantity": "the reaction energy, in eV", "methods_and_checks": [{"for": ["0%: a dangling bond on Si, backed by three Si (a model of the Pb1 centre), with Si"], "about": "Plane-wave PAW DFT, with waves that fade out about a cutoff of 510 eV and end at 561, the one k-point (¼, ¼, ¼) and 0.01 eV of Gaussian smearing. A learned potential proposed each route, and r²SCAN and HSE06 each relaxed its ends and its elastic band, unless a member's note says otherwise. The other hybrids are single points on HSE06's path, and the other functionals on r²SCAN's. Each member has its own lowest route, so the partner atoms can differ, as well as what the series changes. A route has a start and an end. Each is this route's own local minimum, with the reactants or the products side by side, and their lowest form can lie well under it. Against 10 measured activation energies of H₂'s reaction with dangling bonds and of the H's loss, with zero-point terms, HSE06 was 0.35 eV off on average (16% of their size). That missed our marks, but beat predicting no change between like cases. The others' mean misses were: HISS 0.36 eV (17%), r²SCAN 0.39 eV (18%). At the Si and Ge of a channel, its barriers counted from H₂ in the gas were on average 0.33 eV too low (21%), and its energies to free an H atom 0.48 eV too high (18%). Some of the measured barriers count from H₂ dissolved in the oxide, which could move that first error by 0.1 eV (6%) either way. Those are all in Si, SiGe, SiC or SiO₂, and no other material's, passivant's or step's energy was checked. On SiO₂ on Si(001) (model 3): The disorder of so small a cell leaves a built-in field of about 0.5 V/nm in the film, in HSE06, which shifts its levels with depth."}, {"for": ["25%: a dangling bond on Si, backed by two Si and one Ge (a model of the Pb1 centre), with Si₀.₇₅Ge₀.₂₅"], "about": "Plane-wave PAW DFT, with waves that fade out about a cutoff of 510 eV and end at 561, the one k-point (¼, ¼, ¼) and 0.01 eV of Gaussian smearing. A learned potential proposed each route, and r²SCAN and HSE06 each relaxed its ends and its elastic band, unless a member's note says otherwise. The other hybrids are single points on HSE06's path, and the other functionals on r²SCAN's. Each member has its own lowest route, so the partner atoms can differ, as well as what the series changes. A route has a start and an end. Each is this route's own local minimum, with the reactants or the products side by side, and their lowest form can lie well under it. Against 10 measured activation energies of H₂'s reaction with dangling bonds and of the H's loss, with zero-point terms, HSE06 was 0.35 eV off on average (16% of their size). That missed our marks, but beat predicting no change between like cases. The others' mean misses were: HISS 0.36 eV (17%), r²SCAN 0.39 eV (18%). At the Si and Ge of a channel, its barriers counted from H₂ in the gas were on average 0.33 eV too low (21%), and its energies to free an H atom 0.48 eV too high (18%). Some of the measured barriers count from H₂ dissolved in the oxide, which could move that first error by 0.1 eV (6%) either way. Those are all in Si, SiGe, SiC or SiO₂, and no other material's, passivant's or step's energy was checked. On SiO₂ on strained Si₀.₇₅Ge₀.₂₅(001): The disorder of so small a cell leaves a built-in field of about 0.5 V/nm in the film, in HSE06, which shifts its levels with depth. The alloy's order has two planes of pure Si and two of half Ge in turn, which a trend with depth will follow. The three planes beside interface 2 have no Ge."}, {"for": ["50%: a dangling bond on Si, backed by two Si and one Ge (a model of the Pb1 centre), with Si₀.₅Ge₀.₅"], "about": "Plane-wave PAW DFT, with waves that fade out about a cutoff of 510 eV and end at 561, the one k-point (¼, ¼, ¼) and 0.01 eV of Gaussian smearing. A learned potential proposed each route, and r²SCAN and HSE06 each relaxed its ends and its elastic band, unless a member's note says otherwise. The other hybrids are single points on HSE06's path, and the other functionals on r²SCAN's. Each member has its own lowest route, so the partner atoms can differ, as well as what the series changes. A route has a start and an end. Each is this route's own local minimum, with the reactants or the products side by side, and their lowest form can lie well under it. Against 10 measured activation energies of H₂'s reaction with dangling bonds and of the H's loss, with zero-point terms, HSE06 was 0.35 eV off on average (16% of their size). That missed our marks, but beat predicting no change between like cases. The others' mean misses were: HISS 0.36 eV (17%), r²SCAN 0.39 eV (18%). At the Si and Ge of a channel, its barriers counted from H₂ in the gas were on average 0.33 eV too low (21%), and its energies to free an H atom 0.48 eV too high (18%). Some of the measured barriers count from H₂ dissolved in the oxide, which could move that first error by 0.1 eV (6%) either way. Those are all in Si, SiGe, SiC or SiO₂, and no other material's, passivant's or step's energy was checked. On SiO₂ on strained Si₀.₅Ge₀.₅(001): The disorder of so small a cell leaves a built-in field of about 0.5 V/nm in the film, in HSE06, which shifts its levels with depth."}], "members": [{"member": "0%: a dangling bond on Si, backed by three Si (a model of the Pb1 centre), with Si", "HSE06": 1.89, "HISS": 2.0, "r²SCAN": 1.87, "RPBE": 1.78}, {"member": "25%: a dangling bond on Si, backed by two Si and one Ge (a model of the Pb1 centre), with Si₀.₇₅Ge₀.₂₅", "HSE06": 1.89, "HISS": 2.0, "r²SCAN": 1.86, "RPBE": 1.77}, {"member": "50%: a dangling bond on Si, backed by two Si and one Ge (a model of the Pb1 centre), with Si₀.₅Ge₀.₅", "note": "In HSE06 and r²SCAN the end lies under 0.03 eV below the top, and so is hardly a minimum.", "HSE06": 1.89, "HISS": 2.01, "r²SCAN": 1.86, "RPBE": 1.76}], "agreement": {"margin": 0.05, "all methods": {"on_each_member's_sign": {"agree": 3, "disagree": 0}, "on_each_pair's_order": {"agree": 0, "disagree": 0, "too_close_to_tell": 3}}, "HISS against HSE06": {"on_each_member's_sign": {"agree": 3, "disagree": 0}, "on_each_pair's_order": {"agree": 0, "disagree": 0, "too_close_to_tell": 3}, "mean_difference": 0.113, "mean_absolute_difference_as_percent_of_the_mean_size": 6.0, "mean_absolute_difference_in_changes_between_members_as_percent_of_their_mean_size": null}, "r²SCAN against HSE06": {"on_each_member's_sign": {"agree": 3, "disagree": 0}, "on_each_pair's_order": {"agree": 0, "disagree": 0, "too_close_to_tell": 3}, "mean_difference": -0.0267, "mean_absolute_difference_as_percent_of_the_mean_size": 1.4, "mean_absolute_difference_in_changes_between_members_as_percent_of_their_mean_size": null}, "RPBE against HSE06": {"on_each_member's_sign": {"agree": 3, "disagree": 0}, "on_each_pair's_order": {"agree": 0, "disagree": 0, "too_close_to_tell": 3}, "mean_difference": -0.12, "mean_absolute_difference_as_percent_of_the_mean_size": 6.3, "mean_absolute_difference_in_changes_between_members_as_percent_of_their_mean_size": null}}}, {"quantity": "the top's height over the separated reactants, with the site neutral, any molecule in the gas and any carrier at the band edge of the material that each member names, in eV", "methods_and_checks": [{"for": ["0%: a dangling bond on Si, backed by three Si (a model of the Pb1 centre), with Si"], "about": "Plane-wave PAW DFT, with waves that fade out about a cutoff of 510 eV and end at 561, the one k-point (¼, ¼, ¼) and 0.01 eV of Gaussian smearing. A learned potential proposed each route, and r²SCAN and HSE06 each relaxed its ends and its elastic band, unless a member's note says otherwise. The other hybrids are single points on HSE06's path, and the other functionals on r²SCAN's. Each member has its own lowest route, so the partner atoms can differ, as well as what the series changes. A route has a start and an end. Each is this route's own local minimum, with the reactants or the products side by side, and their lowest form can lie well under it. Against 10 measured activation energies of H₂'s reaction with dangling bonds and of the H's loss, with zero-point terms, HSE06 was 0.35 eV off on average (16% of their size). That missed our marks, but beat predicting no change between like cases. The others' mean misses were: HISS 0.36 eV (17%), r²SCAN 0.39 eV (18%). At the Si and Ge of a channel, its barriers counted from H₂ in the gas were on average 0.33 eV too low (21%), and its energies to free an H atom 0.48 eV too high (18%). Some of the measured barriers count from H₂ dissolved in the oxide, which could move that first error by 0.1 eV (6%) either way. Those are all in Si, SiGe, SiC or SiO₂, and no other material's, passivant's or step's energy was checked. On SiO₂ on Si(001) (model 3): The disorder of so small a cell leaves a built-in field of about 0.5 V/nm in the film, in HSE06, which shifts its levels with depth."}, {"for": ["25%: a dangling bond on Si, backed by two Si and one Ge (a model of the Pb1 centre), with Si₀.₇₅Ge₀.₂₅"], "about": "Plane-wave PAW DFT, with waves that fade out about a cutoff of 510 eV and end at 561, the one k-point (¼, ¼, ¼) and 0.01 eV of Gaussian smearing. A learned potential proposed each route, and r²SCAN and HSE06 each relaxed its ends and its elastic band, unless a member's note says otherwise. The other hybrids are single points on HSE06's path, and the other functionals on r²SCAN's. Each member has its own lowest route, so the partner atoms can differ, as well as what the series changes. A route has a start and an end. Each is this route's own local minimum, with the reactants or the products side by side, and their lowest form can lie well under it. Against 10 measured activation energies of H₂'s reaction with dangling bonds and of the H's loss, with zero-point terms, HSE06 was 0.35 eV off on average (16% of their size). That missed our marks, but beat predicting no change between like cases. The others' mean misses were: HISS 0.36 eV (17%), r²SCAN 0.39 eV (18%). At the Si and Ge of a channel, its barriers counted from H₂ in the gas were on average 0.33 eV too low (21%), and its energies to free an H atom 0.48 eV too high (18%). Some of the measured barriers count from H₂ dissolved in the oxide, which could move that first error by 0.1 eV (6%) either way. Those are all in Si, SiGe, SiC or SiO₂, and no other material's, passivant's or step's energy was checked. On SiO₂ on strained Si₀.₇₅Ge₀.₂₅(001): The disorder of so small a cell leaves a built-in field of about 0.5 V/nm in the film, in HSE06, which shifts its levels with depth. The alloy's order has two planes of pure Si and two of half Ge in turn, which a trend with depth will follow. The three planes beside interface 2 have no Ge."}, {"for": ["50%: a dangling bond on Si, backed by two Si and one Ge (a model of the Pb1 centre), with Si₀.₅Ge₀.₅"], "about": "Plane-wave PAW DFT, with waves that fade out about a cutoff of 510 eV and end at 561, the one k-point (¼, ¼, ¼) and 0.01 eV of Gaussian smearing. A learned potential proposed each route, and r²SCAN and HSE06 each relaxed its ends and its elastic band, unless a member's note says otherwise. The other hybrids are single points on HSE06's path, and the other functionals on r²SCAN's. Each member has its own lowest route, so the partner atoms can differ, as well as what the series changes. A route has a start and an end. Each is this route's own local minimum, with the reactants or the products side by side, and their lowest form can lie well under it. Against 10 measured activation energies of H₂'s reaction with dangling bonds and of the H's loss, with zero-point terms, HSE06 was 0.35 eV off on average (16% of their size). That missed our marks, but beat predicting no change between like cases. The others' mean misses were: HISS 0.36 eV (17%), r²SCAN 0.39 eV (18%). At the Si and Ge of a channel, its barriers counted from H₂ in the gas were on average 0.33 eV too low (21%), and its energies to free an H atom 0.48 eV too high (18%). Some of the measured barriers count from H₂ dissolved in the oxide, which could move that first error by 0.1 eV (6%) either way. Those are all in Si, SiGe, SiC or SiO₂, and no other material's, passivant's or step's energy was checked. On SiO₂ on strained Si₀.₅Ge₀.₅(001): The disorder of so small a cell leaves a built-in field of about 0.5 V/nm in the film, in HSE06, which shifts its levels with depth."}], "members": [{"member": "0%: a dangling bond on Si, backed by three Si (a model of the Pb1 centre), with Si", "HSE06": 1.94, "HISS": 2.1, "r²SCAN": 1.91, "RPBE": 1.8}, {"member": "25%: a dangling bond on Si, backed by two Si and one Ge (a model of the Pb1 centre), with Si₀.₇₅Ge₀.₂₅", "HSE06": 1.95, "HISS": 2.12, "r²SCAN": 1.92, "RPBE": 1.8}, {"member": "50%: a dangling bond on Si, backed by two Si and one Ge (a model of the Pb1 centre), with Si₀.₅Ge₀.₅", "note": "In HSE06 and r²SCAN the end lies under 0.03 eV below the top, and so is hardly a minimum.", "HSE06": 1.92, "HISS": 2.09, "r²SCAN": 1.88, "RPBE": 1.76}], "agreement": {"margin": 0.05, "all methods": {"on_each_member's_sign": {"agree": 3, "disagree": 0}, "on_each_pair's_order": {"agree": 0, "disagree": 0, "too_close_to_tell": 3}}, "HISS against HSE06": {"on_each_member's_sign": {"agree": 3, "disagree": 0}, "on_each_pair's_order": {"agree": 0, "disagree": 0, "too_close_to_tell": 3}, "mean_difference": 0.167, "mean_absolute_difference_as_percent_of_the_mean_size": 8.6, "mean_absolute_difference_in_changes_between_members_as_percent_of_their_mean_size": null}, "r²SCAN against HSE06": {"on_each_member's_sign": {"agree": 3, "disagree": 0}, "on_each_pair's_order": {"agree": 0, "disagree": 0, "too_close_to_tell": 3}, "mean_difference": -0.0333, "mean_absolute_difference_as_percent_of_the_mean_size": 1.7, "mean_absolute_difference_in_changes_between_members_as_percent_of_their_mean_size": null}, "RPBE against HSE06": {"on_each_member's_sign": {"agree": 3, "disagree": 0}, "on_each_pair's_order": {"agree": 0, "disagree": 0, "too_close_to_tell": 3}, "mean_difference": -0.15, "mean_absolute_difference_as_percent_of_the_mean_size": 7.7, "mean_absolute_difference_in_changes_between_members_as_percent_of_their_mean_size": null}}}]}